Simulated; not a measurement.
{"step": "Rh(cod)* + O* → Rh* + cyclo[CH(O)CH2CH2CHCHCH2CH2CH]*", "abbreviations": {"cod": "1,5-cyclooctadiene, C8H12"}, "face": "Rh(100)", "about": "Part of a network of reactions for the thermal atomic layer deposition of Rh on itself. The slab was cut from the crystal at rev-vdW-DF2's lattice (a = 3.811 Å), and is 7.6 Å thick, with its lowest 60% of atoms held. In rev-vdW-DF2 its surface energy is 14% above that of the lowest face that was tried, (111). In rev-vdW-DF2's tests of this slab with Cl, CO and an adatom, a finer k-mesh than the energies' moved an energy of adsorption by up to 0.01 eV (0.6%), a wider cell (where the site was the same) by 0.007 eV (0.4%), and more held layers by 0.02 eV (1.1%), where the percentages are of those energies' mean size.", "method": "Plane-wave PAW DFT in our DFT code. rev-vdW-DF2 made the structures and vibrations, from starts that learned potentials proposed, and r²SCAN+rVV10, optB88-vdW and RPBE are single points on those structures. optB88-vdW is close kin to rev-vdW-DF2, so their agreement shows little, and RPBE has no dispersion, so it binds large fragments too weakly. A star marks what is adsorbed. Each fragment is alone in its cell on a clean face, where a film that grows is crowded and rough. Energies are electronic, with no zero-point energy unless they say so. The slab is Rh125, with its lowest 75 atoms held, in a cell of 1.82 nm² by 27.5 Å, with a dipole correction. Its k-mesh is 2×2 shifted for structures and 3×3 shifted for energies, which are extrapolated from a Gaussian smearing of 0.2 eV. Each energy had a search for lower electronic states. rev-vdW-DF2's also tested for a magnet, and the other methods have spin only where it found one. Wavenumbers are with the slab held still, so by the reduced mass the stretch of a bond to one of its atoms is too low, by up to about half where that atom is much the lighter. Reactants and products are each at their lowest found, and apart, from runs that aren't among those timed here. Atoms count as bonded within 1.22 times the sum of their covalent radii plus 0.1 Å, and hollows of different stacking aren't told apart.", "search": "The learned potential PET-MAD began 64 scans, and refined the lowest. Another learned potential climbed from 32 copies of the lowest tops. DFT tried 1 of the lowest paths, and a lower one may exist. Moves between sites and conformers are taken to be faster than the step. One calculator jumped between all these structures, which is the likely cause of any warning on its trajectory's energy.", "known_errors": ["Against 15 barriers of small molecules on Ru, Rh, Ir and NiAl, derived from measurements (three are those of functionals that match molecular beams, one of them RPBE), the mean absolute error was 0.41 eV (46% of the mean size) in rev-vdW-DF2, 0.50 (55%) in r²SCAN+rVV10, 0.35 (39%) in optB88-vdW and 0.16 (18%) in RPBE. On average rev-vdW-DF2 put the 7 from the gas 0.56 eV (77%) too low, the 5 splittings on the surface 0.29 eV (31%) too low and the 3 recombinations 0.28 eV (22%) too high. In rev-vdW-DF2, 29 differences between them of over 0.2 eV (0.87 on average) were 58% off, and 86% had the right sign. So rev-vdW-DF2 missed our pass mark (0.2 eV and 25%, with differences under 50% off and 85% right in sign). RPBE met it. Trends between faces are barely tested. No measured case had a halogen, a precursor or a large ligand, or was on Mo or a silicide.", "In all 26 whole reactions that were checked against tabulated enthalpies (of metal halides, carbonyls and RuO₄), all four methods put the way from the gaseous precursor to the film too far uphill, by a mean 1.6 to 1.9 eV a molecule (47% to 57% of the mean size). Their spread doesn't show this error, and how it's shared among the steps is unknown.", "A random 162 steps were searched again on PET-MAD alone, about three times as hard and from another seed. In rev-vdW-DF2 its top was over 0.1 eV lower (about 14% of a typical barrier) in 24, and that much higher in 11. Only 10 of the lower ones were converged saddles that lead to the products, and those were at most 0.5 eV lower.", "As a test of the program alone, VASP made r²SCAN+rVV10 single points on the same structures for 1099 steps of smaller fragments without spin. Its barriers differed from our DFT code's by a mean 0.004 eV (0.6% of their mean size), and by at most 0.03."], "outcome": "The top is a saddle that was converged on DFT's forces, with a negative curvature along its mode. DFT relaxations from its two sides gave the structures before and after it. Those could stop at 0.05 eV/Å, so either may be a shelf and no true minimum. It's the highest point of a path of several stages, not all of which DFT followed.", "top_above_the_reactants_eV": {"rev-vdW-DF2": 1.99, "r²SCAN+rVV10": 1.97, "optB88-vdW": 1.98, "RPBE": 2.56, "range": "0.59 eV, 28% of their mean size (0.02 eV without RPBE)"}, "reaction_energy_eV": {"rev-vdW-DF2": 0.72, "r²SCAN+rVV10": 0.55, "optB88-vdW": 0.84, "RPBE": 1.46, "range": "0.91 eV, 102% of their mean size (0.29 eV without RPBE)", "signs": "agree"}, "rates": {"about": "By transition-state theory, at kT/h over the highest in free energy of the top and the two sides, with no tunnelling, diffusion or count of equivalent paths. Where two fragments meet, a constant is per site, and is to be multiplied by both coverages. The adsorbate's atoms vibrate harmonically on a rigid slab, with imaginary modes and those under 50 cm⁻¹ raised to that, which understates the entropy of what is loosely bound.", "°C": [200, 300, 400], "forward": {"rev-vdW-DF2_zero_point_change_to_the_top_eV": -0.08, "rev-vdW-DF2_prefactor_over_the_top_at_300_°C_per_s": "3.2e+11", "log10_rate_constant_per_s": {"rev-vdW-DF2": [-8.8, -5.3, -2.8], "r²SCAN+rVV10": [-8.7, -5.2, -2.7], "optB88-vdW": [-8.8, -5.2, -2.7], "RPBE": [-14.9, -10.3, -7.1], "range": [6.2, 5.1, 4.4], "range_without_RPBE": [0.1, 0.1, 0.1]}}, "backward": {"rev-vdW-DF2_zero_point_change_to_the_top_eV": -0.01, "rev-vdW-DF2_prefactor_over_the_top_at_300_°C_per_s": "2.1e+13", "log10_rate_constant_per_s": {"rev-vdW-DF2": [-0.1, 2.3, 4.0], "r²SCAN+rVV10": [-1.8, 0.9, 2.8], "optB88-vdW": [1.2, 3.4, 5.0], "RPBE": [1.7, 3.8, 5.3], "range": [3.5, 2.9, 2.5], "range_without_RPBE": [3.0, 2.5, 2.2]}}}, "in_rev-vdW-DF2": {"apart": {"Rh(cod)*": "Rh to 4 Rh", "O*": "O to 4 Rh", "Rh*": "Rh to 4 Rh", "cyclo[CH(O)CH2CH2CHCHCH2CH2CH]*": "O to 2 Rh; C to 2 Rh (×2); H to 1 Rh (×2); C to 1 Rh"}, "along_the_path": {"before": {"eV_against_the_top_on_the_structures_mesh": -1.15, "parting_Rh1–C2_Å": 2.07, "forming_C14–O22_Å": 3.53, "bonded": "Rh to 4 Rh; C to 1 Rh (×3); O to 3 Rh"}, "top": {"eV_against_the_top_on_the_structures_mesh": 0.0, "parting_Rh1–C2_Å": 2.05, "forming_C14–O22_Å": 2.04, "bonded": "Rh to 4 Rh; C to 1 Rh (×2); O to 2 Rh"}, "after": {"eV_against_the_top_on_the_structures_mesh": -0.63, "parting_Rh1–C2_Å": 2.05, "forming_C14–O22_Å": 1.45, "bonded": "Rh to 4 Rh; C to 1 Rh (×2); O to 2 Rh"}}, "at_the_top": {"bonds_to_the_slab_Å": {"Rh1–Rh(s)": [2.48, 2.51, 2.51, 2.64], "C4–Rh(s)": [2.21], "C12–Rh(s)": [2.21], "O22–Rh(s)": [1.94, 1.97]}, "own_bonds_Å": {"Rh1–C2": 2.05, "C2–C4": 1.47, "C4–C6": 1.52, "C6–C9": 1.53, "C9–C12": 1.52, "C12–C14": 1.43, "C14–C16": 1.5, "C2–C19": 1.52, "C16–C19": 1.54}, "bader_charge_e": -0.58, "bader_charges_e": {"Rh1": 0.11, "C2": -0.11, "C4": -0.1, "C6": 0.03, "C9": 0.05, "C12": -0.12, "C14": 0.08, "C16": 0.04, "C19": 0.05, "O22": -0.76}, "work_function_eV": {"clean": 5.37, "with_it": 4.51}, "d_band_centre_of_the_bonded_atoms_when_clean_eV": -1.69, "largest_move_of_a_slab_atom_Å": 0.35, "wavenumbers_cm-1": "332i 71 79 96 134 148 163 181 195 211 227 279 297 316 340 354 420 483 491 517 637 647 721 733 762 803 814 842 845 945 957 974 1001 1016 1048 1109 1149 1166 1168 1184 1212 1232 1264 1281 1300 1304 1322 1334 1345 1366 1367 1397 1423 1445 2661 2776 2809 2829 2868 2880 2906 2916 2947 2952 2970 3028", "structure_Å": "Rh1 0.00 0.00 1.72; C2 -0.78 -1.26 3.13; H3 0.25 -1.53 3.48; C4 -1.36 -2.33 2.30; H5 -0.58 -3.08 2.08; C6 -2.62 -3.06 2.73; H7 -2.87 -3.81 1.95; H8 -2.35 -3.68 3.61; C9 -3.90 -2.28 3.06; H10 -3.93 -2.05 4.14; H11 -4.75 -2.96 2.89; C12 -4.19 -0.99 2.29; H13 -5.29 -0.88 2.12; C14 -3.68 0.24 2.80; H15 -4.39 1.07 2.77; C16 -2.67 0.43 3.90; H17 -3.27 0.59 4.81; H18 -2.18 1.40 3.71; C19 -1.60 -0.63 4.25; H20 -2.05 -1.44 4.84; H21 -0.90 -0.12 4.93; O22 -2.80 1.49 1.44; Rh(s) -1.31 1.46 0.15; Rh(s) -1.46 -1.45 0.27; Rh(s) 1.36 1.50 0.02; Rh(s) 1.35 -1.24 0.04; Rh(s) -4.08 -1.25 0.11; Rh(s) -4.14 1.46 0.03"}}, "notes": ["Whatever has over nine atoms other than H is in a wider cell than the rest. Each energy is taken against its own cell's clean slab."], "run_times": ["a search for a fragment's poses with the learned potential PET-MAD (146 atoms): 1,328 s on 16 vCPUs (Intel Xeon).", "a search for a step's saddles with the learned potential PET-MAD (147 atoms): 8,579 s on 16 vCPUs (Intel Xeon).", "rev-vdW-DF2 search for a saddle and its ends in our DFT code, with the learned potential PET-MAD choosing the steps (147 atoms): 5,424 s on 16 vCPUs (Intel Xeon).", "rev-vdW-DF2 relaxation of a slab in our DFT code (125 atoms): 209 s on 16 vCPUs (Intel Xeon).", "a run of our DFT code that needed more memory, 2 runs (125 to 147 atoms): 271 to 1,071 s each on 16 vCPUs (AMD EPYC, Intel Xeon).", "rev-vdW-DF2 single point on a slab in our DFT code, with a search for lower electronic states, 2 runs (125 to 147 atoms): 432 to 957 s each on 32 vCPUs (AMD EPYC, Intel Xeon).", "r²SCAN+rVV10 single point on a slab in our DFT code, with a search for lower electronic states, 2 runs (125 to 147 atoms): 551 to 1,431 s each on 16 vCPUs (Intel Xeon).", "optB88-vdW single point on a slab in our DFT code, with a search for lower electronic states, 2 runs (125 to 147 atoms): 159 to 224 s each on 16 vCPUs (AMD EPYC).", "RPBE single point on a slab in our DFT code, with a search for lower electronic states, 2 runs (125 to 147 atoms): 101 to 416 s each on 16 vCPUs (AMD EPYC, Intel Xeon).", "rev-vdW-DF2 single point on a slab in our DFT code, with a search for lower electronic states (125 atoms): 273 s on 16 vCPUs (Intel Xeon).", "searches for saddles and their ends with a learned potential, and not DFT (147 atoms): 31 s on one shared H100.", "rev-vdW-DF2 force constants of an adsorbate by finite differences in our DFT code, 4 runs (147 atoms): 1,330 to 1,773 s each on 16 vCPUs (AMD EPYC)."]}